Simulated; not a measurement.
{"formula": "LaPtAu", "space_group": "C2/m", "property": "optical response and colour of a metal", "method": {"name": "r²SCAN", "program": "dft", "known_error": "In our tests on 21 metals, its reflectance near 633 nm missed the measured one by 4 percentage points in the median, but by 19 to 28 in copper, TiN and AuAl₂, and in an earlier test by 38 in VN."}, "notes": ["The spectrum is that of independent particles, without local fields or spin–orbit coupling. The free electrons' damping isn't calculated, but taken as 0.1 eV. The transitions between bands are smeared by 0.1 eV, and their lifetimes, which would smooth peaks and dips, are left out.", "A reflectance is a flat surface's at normal incidence, and the colour is that of its mirror reflection in daylight. They and ε are means over polarisations. The film is free-standing and has that mean ε, and the sunlight is AM1.5G. The sphere is far smaller than the wavelength, and a value for a range is a mean over photon energy. The dip is the lowest clear local minimum from 390 to 750 nm, and its place is only rough.", "r²SCAN puts the filled d bands of Au too high, so any transitions from them begin too low, in a true metal by some tenths of an eV. r²SCAN misplaces the f levels of La, so the transitions from or to them are unreliable.", "The lowest plasmon is taken as the first energy at which ε₁ rises through zero with an ε₂ under 2, or under 5 if that zero is sharp. The strongest peak of energy loss can lie far higher. Over 8 eV ε₁ often grazes zero, so the plasmon can be many eV wide, and another zero could have counted. Its energy hasn't been tested against measurement."], "caution": "The crystal's structure or ground state is in some doubt; see the notes after the results.", "values": {"unscreened_plasma_energy_of_free_electrons_eV": 3.87, "least_unscreened_plasma_energy_over_polarisations_eV": 3.25, "polarisation_of_plasmon_and_onset": "in the direction in which the crystal conducts best", "lowest_plasmon_eV": 10.88, "interband_onset_eV": null, "reflectance_percent": {"450 nm": 47, "550 nm": 45, "633 nm": 43, "650 nm": 43}, "permittivity_at_633_nm": {"ε1": 4.5, "ε2": 13}, "dip_in_reflectance": {"wavelength_nm": 620, "reflectance_percent": 42}, "interband_ε2": {"0.5 eV": 57, "0.75 eV": 28, "1 eV": 23, "1.25 eV": 18, "1.5 eV": 15, "2 eV": 13, "3 eV": 14, "5 eV": 8.2}, "colour_CIELAB": {"L*": 72, "a*": -1, "b*": -2, "C*": 2}, "sunlight_absorbed_by_an_opaque_piece_percent": 48, "daylight_through_a_10_nm_film_percent": 30, "width_of_hyperbolic_range_eV": 0.0, "absorption_of_a_small_sphere_in_water_um2_per_um3": {"400 to 700 nm": 14, "700 to 1350 nm": 7.6}, "mean_interband_ε2_from_800_to_2500_nm": 25}, "structure": {"cell": {"a": 10.507, "b": 4.26, "c": 7.458, "beta": 124.69}, "sites": [["La", "4i", 0.0509, 0, 0.2997], ["Pt", "4i", 0.3485, 0, 0.3325], ["Au", "4i", 0.3372, 0, 0.922]], "relaxed_in": "r²SCAN", "starting_structure": "a calculated one from the Alexandria database"}, "ground_state": {"method": "r²SCAN", "program": "dft", "energy_above_hull_meV_per_atom": 19, "magnetic_order": "none"}, "notes_on_the_results": {"notes": ["The free electrons' plasma energy is 3.87 eV (4.2 at 62° from a, 4.1 along b and 3.2 at 27° from c). The plasmon is given for light polarised in the direction in which the crystal conducts best. That polarisation's ε₁ first rises through zero at 1.49 eV, but with an ε₂ of 18 that is too damped to count as a plasmon. The lowest zero that is sharp, or has little loss, is the plasmon at 10.88 eV.", "For light polarised in the direction in which the crystal conducts best, the ε₂ of the transitions between bands is already over 1 at 0.3 eV, the lowest energy that is looked at, so no onset is given. A clear window, in which it stays under 1 just above the plasmon, is looked for only where the plasmon lies under 5 eV.", "At 633 nm, by axis, ε is 0.81 + 15i at 52° from a, 5.7 + 10i along b and 7.0 + 15i at 18° from c. Depending on the polarisation, the reflectance runs from 37 to 48%, a contrast of 11 points.", "The absorption of a small sphere of it in water has no strong, clear peak between 0.5 and 5 eV, but rises to 62 μm² per μm³ by 5 eV. The sphere's plasmon needs ε₁ near −3.5 and a small ε₂.", "From 2.83 eV to 4.03 eV, ε₁ is negative for one polarisation and positive for another, and that is the widest of several such stretches. But to count as hyperbolic it has to be larger in size than ε₂ in both, and no such range is 0.05 eV wide. Within that stretch it comes nearest at 3.40 eV, where ε is −3.0 + 11i at 52° from c and 5.2 + 16i at 18° from a.", "The remaining notes are on the crystal's structure and ground state.", "The crystal lies 19 meV per atom above another structure of this formula, one from our own calculations in space group Pnma."]}, "run_times": {"this_property": ["r²SCAN single point with independent-particle optics (6 atoms, 400 k-points, 123 bands, k·p interpolation between the k-points): 3.6 min on 4 vCPUs (Intel Xeon)."]}}